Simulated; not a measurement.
{"formula": "SrNbF6", "space_group": "R-3m", "property": "magnetic ground state among collinear orders", "method": {"name": "r²SCAN", "program": "dft", "known_error": "On insulators without a U in our tests, it told rightly whether a magnet has a net moment or is an antiferromagnet in 124 of 135, missed measured ordered moments by 0.4 μB on average, and gave an order to 9 of 22 that really have none. Its competing phases and elements may have used one too. Put on one zero, their energies agreed within 0.13 meV per atom in nine of ten, but about one magnetic run in fifty ended in another state."}, "notes": ["The moments are spins alone, and a site's is that within a sphere whose radius is about 0.4 of its atom's shortest bond. That holds only a third to three quarters of a 4d or 5d ion's spin."], "caution": "Some of these results are doubtful; see the notes after them.", "values": {"magnetic_order": "ferromagnetic", "kind_of_order_is_decided_in_this_method": false, "net_moment_μB_per_formula_unit": 1.0, "magnetisation_T": 0.069, "site_moments_μB": {"Nb": 0.49}, "list_of_orders": [{"order": "parallel spins", "energy_meV_per_magnetic_atom": 0}, {"order": "spins opposed in 1/3 of the Nb–Nb pairs at 6.09 Å", "energy_meV_per_magnetic_atom": 0.1}, {"order": "spins opposed in 2/3 of the Nb–Nb pairs at 6.09 Å", "energy_meV_per_magnetic_atom": 0.1}, {"order": "spins opposed in all of the Nb–Nb pairs at 6.09 Å", "energy_meV_per_magnetic_atom": 0.1}]}, "structure": {"cell": {"a": 6.337, "c": 14.621}, "sites": [["Sr", "3a", 0, 0, 0], ["Nb", "3b", 0, 0, 0.5], ["F", "18h", 0.1524, 0.8476, 0.5728]], "relaxed_in": "r²SCAN", "starting_structure": "a calculated one, made by putting other elements into a structure from the Materials Project or the Crystallography Open Database and relaxing it with the learned potential PET-OMat"}, "ground_state": {"method": "r²SCAN", "program": "dft", "energy_above_hull_meV_per_atom": 62}, "notes_on_the_results": {"notes": ["By their coarse meshes of k-points, the list's energies can be several meV off.", "The lowest orders that were compared lie within 1 meV per magnetic atom of each other, so in this method the crystal would order only below about 10 K, if at all, unless other pairs of spins couple more strongly.", "The crystal's relaxation began in space group R-3 with 8 atoms in the primitive cell, and ended within 0.03 Å of the higher symmetry of space group R-3m.", "The magnetic order is undecided, since the lowest states are too close to rank with confidence. One of them has opposed spins and no net moment, and the values are for another.", "This is the lowest state found from five collinear starts. The list's distances and energies, per Nb, are from rougher runs with fewer k-points, on the structure relaxed from parallel spins. With the two compared states relaxed and with the full k-points, the best other state lies 0.1 meV per Nb higher. The gap depends on the order: in r²SCAN and on the same k-points, another state, with opposed spins and no net moment, has a gap that is 0.07 eV wider. The list leaves out the state without moments, which lies at +543.", "Without a U, the gap in r²SCAN of a compound with moments on an open d shell can be several times too narrow."]}}